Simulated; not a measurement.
{"formula": "Mg3RhPd2Ga3", "space_group": "P-62m", "property": "optical response and colour of a metal", "method": {"name": "r²SCAN", "program": "dft", "known_error": "In our tests on 21 metals, its reflectance near 633 nm missed the measured one by 4 percentage points in the median, but by 19 to 28 in copper, TiN and AuAl₂, and in an earlier test by 38 in VN."}, "notes": ["The spectrum is that of independent particles, without local fields or spin–orbit coupling. The free electrons' damping isn't calculated, but taken as 0.1 eV. The transitions between bands are smeared by 0.1 eV, and their lifetimes, which would smooth peaks and dips, are left out.", "A reflectance is a flat surface's at normal incidence, and the colour is that of its mirror reflection in daylight. They and ε are means over polarisations. The film is free-standing and has that mean ε, and the sunlight is AM1.5G. The sphere is far smaller than the wavelength, and a value for a range is a mean over photon energy.", "The lowest plasmon is taken as the first energy at which ε₁ rises through zero with an ε₂ under 2, or under 5 if that zero is sharp. The strongest peak of energy loss can lie far higher. Over 8 eV ε₁ often grazes zero, so the plasmon can be many eV wide, and another zero could have counted. Its energy hasn't been tested against measurement."], "structure": {"cell": {"a": 7.289, "c": 3.134}, "sites": [["Mg", "3f", 0.3853, 0, 0], ["Rh", "1a", 0, 0, 0], ["Pd", "2d", "1/3", "2/3", 0.5], ["Ga", "3g", 0.7201, 0, 0.5]], "relaxed_in": "r²SCAN", "starting_structure": "a calculated one from the Alexandria database"}, "values": {"unscreened_plasma_energy_of_free_electrons_eV": 5.16, "least_unscreened_plasma_energy_over_polarisations_eV": 4.69, "polarisation_of_plasmon_and_onset": "across c", "lowest_plasmon_eV": 14.65, "interband_onset_eV": null, "reflectance_percent": {"450 nm": 49, "550 nm": 60, "633 nm": 66, "650 nm": 68}, "permittivity_at_633_nm": {"ε1": -9.0, "ε2": 12}, "interband_ε2": {"0.5 eV": 73, "0.75 eV": 48, "1 eV": 35, "1.25 eV": 25, "1.5 eV": 22, "2 eV": 12, "3 eV": 9.2, "5 eV": 6.4}, "plasmonic_quality_−ε1/ε2_at_633_nm": 0.72, "colour_CIELAB": {"L*": 82, "a*": 0, "b*": 9, "C*": 9}, "sunlight_absorbed_by_an_opaque_piece_percent": 32, "daylight_through_a_10_nm_film_percent": 31, "width_of_hyperbolic_range_eV": 0.0, "absorption_of_a_small_sphere_in_water_um2_per_um3": {"400 to 700 nm": 23, "700 to 1350 nm": 4.0}, "mean_interband_ε2_from_800_to_2500_nm": 37}, "ground_state": {"method": "r²SCAN", "program": "dft", "energy_above_hull_meV_per_atom": 34, "magnetic_order": "none"}, "notes_on_the_results": {"notes": ["The free electrons' plasma energy is 5.16 eV (5.4 across c and 4.7 along c). The plasmon is given for light polarised across c, where the crystal conducts best. That polarisation's ε₁ first rises through zero at 3.14 eV, but with an ε₂ of 7.0 that is too damped to count as a plasmon. The lowest zero that is sharp, or has little loss, is the plasmon at 14.65 eV.", "Up to 8 eV, the mean ε₂ of the transitions between bands has a local peak of 11 at 3.7 eV. For light polarised across c, the ε₂ of the transitions between bands is already over 1 at 0.3 eV, the lowest energy that is looked at, so no onset is given. A clear window, in which it stays under 1 just above the plasmon, is looked for only where the plasmon lies under 5 eV.", "At 633 nm, by axis, ε is −12 + 10i across c and −2.3 + 17i along c. Depending on the polarisation, it reflects 72% across c and 54% along c, a contrast of 19 points by the unrounded values.", "The absorption of a small sphere of it in water has no strong, clear peak between 0.5 and 5 eV, but rises to 83 μm² per μm³ by 5 eV. The sphere's plasmon needs ε₁ near −3.5 and a small ε₂.", "From 3.15 eV to 3.64 eV, ε₁ is negative for one polarisation and positive for another. But to count as hyperbolic it has to be larger in size than ε₂ in both, and no such range is 0.05 eV wide. Within that stretch it comes nearest at 3.30 eV, where ε is 1.8 + 8.8i across c and −4.6 + 8.9i along c."]}, "run_times": {"this_property": ["r²SCAN single point with independent-particle optics (9 atoms, 504 k-points, 122 bands, k·p interpolation between the k-points): 93 s on 4 vCPUs (AMD EPYC)."]}}